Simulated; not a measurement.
{"series": "Core levels after adsorption of single atoms on bare Pd(111)", "what_changes": "the element", "about": "These values are gathered from the members' own records, and the series may have further members that aren't given here. A pair of members is compared in the methods that have both. The methods disagree on it if two put it in opposite orders, each by more than any stated margin, and it's otherwise too close to tell if one is within that margin. Signs are counted likewise. A percentage is null where the mean size is within the margin. Agreement between methods doesn't show that they're right.", "quantities": [{"quantity": "shift from the substrate's own line, of a surface atom that the species has changed, in eV", "methods_and_checks": ["Plane-wave PAW DFT in VASP 6.6.1, as the difference of total energies with and without a core hole, corrected on a surface for the hole's periodic images. Each functional takes the same structure, which r²SCAN+rVV10 in our DFT code relaxed, mostly from a learned potential's proposal. Each element's binding energies are tied to one measured line, so the functionals' agreement on their size shows little, and it's their changes between members that test them. The runs have a frozen core, and on our test molecules r²SCAN's 2p shifts of Al, Si, P and S were on average 6 to 7% larger than all-electron PySCF's, by up to 0.6 eV, and some metals' were off by as large a share or more. A small shift whose initial- and final-state parts nearly cancel can be off by a larger one. A member with unlike atoms of an element gives the sort that its note names. Unless the quantity names an element, that atom can be of another element from one member to the next, as the one that binds comes first. Outside metals each face has its own zero, its vacuum level, so a change of binding energy between faces includes that of their potentials, and spectra wouldn't show it as it stands. Members can differ in their site and coverage, and their own records have the known errors."], "members": [{"member": "H", "note": "3d5/2 of surface Pd bonded to H and 9 Pd", "r²SCAN": -0.02, "RPBE": -0.06, "PBEsol": -0.08}, {"member": "O", "note": "3d5/2 of surface Pd bonded to 9 Pd, and to O of the species", "r²SCAN": 0.46, "RPBE": 0.4, "PBEsol": 0.38}], "agreement": {"margin": 0.1, "all methods": {"on_each_member's_sign": {"agree": 1, "disagree": 0, "too_close_to_tell": 1}, "on_each_pair's_order": {"agree": 1, "disagree": 0}}, "RPBE against r²SCAN": {"on_each_member's_sign": {"agree": 1, "disagree": 0, "too_close_to_tell": 1}, "on_each_pair's_order": {"agree": 1, "disagree": 0}, "mean_difference": -0.05, "mean_absolute_difference_as_percent_of_the_mean_size": 20.8, "mean_absolute_difference_in_changes_between_members_as_percent_of_their_mean_size": 4.2}, "PBEsol against r²SCAN": {"on_each_member's_sign": {"agree": 1, "disagree": 0, "too_close_to_tell": 1}, "on_each_pair's_order": {"agree": 1, "disagree": 0}, "mean_difference": -0.07, "mean_absolute_difference_as_percent_of_the_mean_size": 29.2, "mean_absolute_difference_in_changes_between_members_as_percent_of_their_mean_size": 4.2}}}]}